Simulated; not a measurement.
{"formula": "NbIrSn", "space_group": "F-43m", "property": "dielectric response", "method": {"name": "r²SCAN perturbation theory, at 0 K", "program": "dft", "known_error": "In our tests against measurements, in r²SCAN, electronic permittivities over 5, in transition metals' compounds, were typically 16% too high (12 crystals), and static ones from 20 to 40 were 16% off (20, mostly measured at room temperature)."}, "notes": ["In our tests on crystals that have gaps under 1.5 eV and no Pb or Bi, the electronic permittivity was up to 40% off.", "The indices and the reflectance, at normal incidence, hold well below the gap and above the vibrations, and the polarisability is by Clausius and Mossotti's relation.", "The listed frequencies are harmonic, at Γ and transverse, with each degenerate set given once. Stability away from Γ wasn't calculated.", "The static permittivity is for a cell that keeps its shape, so it leaves out any part from a piezoelectric strain.", "The values leave out spin–orbit coupling.", "The remaining notes are on the crystal's structure and ground state.", "In an intermetallic compound, boride, carbide or silicide of a transition metal, the gap in r²SCAN can be too wide as well as too narrow."], "caution": "Some of these results are doubtful; see the notes after them.", "values": {"static_permittivity": 29.8, "electronic_permittivity": 19.6, "ionic_permittivity": 10.2, "refractive_index": 4.43, "principal_refractive_indices": [4.431, 4.431, 4.431], "birefringence": 0.0, "reflectance_below_the_gap": 0.399, "electronic_polarisability_Å3_per_formula_unit": 12.3, "static_permittivity_tensor": [[29.8, 0, 0], [0, 29.8, 0], [0, 0, 29.8]], "electronic_permittivity_tensor": [[19.6, 0, 0], [0, 19.6, 0], [0, 0, 19.6]], "born_charges_e": [{"site": "Nb", "mean": 4.59}, {"site": "Ir", "mean": -6.38}, {"site": "Sn", "mean": 1.79}], "infrared_active_frequencies_cm-1": [189, 194], "permittivity_that_each_adds": [0.2, 9.99], "other_optical_frequencies_cm-1": [], "highest_polar_longitudinal_frequency_cm-1": 239}, "structure": {"cell": {"a": 6.202}, "sites": [["Nb", "4a", 0, 0, 0], ["Ir", "4c", 0.25, 0.25, 0.25], ["Sn", "4b", 0.5, 0.5, 0.5]], "relaxed_in": "r²SCAN", "starting_structure": "a calculated one from the Alexandria database"}, "ground_state": {"method": "r²SCAN", "program": "dft", "energy_above_hull_meV_per_atom": 0, "magnetic_order": "none"}, "notes_on_the_results": {"notes": ["The k-mesh may be coarse for the vibrations. It wasn't refined further, since a small error in their forces would change the static permittivity by under 4%.", "The least direct gap is only 1.35 eV in r²SCAN, whose gaps are usually too narrow, so the electronic permittivity and the figures that grow with it may be too large. In our tests r²SCAN's ε∞ was 7% above measurement in GaAs, but 29% in Cu₂O, whose band edge has d states.", "Of the 10.2 that the ions add to the mean permittivity, 9.99 comes from the vibration at 194 cm⁻¹ (kinetic energy 50% Ir, 38% Nb and 12% Sn). The lowest vibration that adds 0.1 or more is at 189 cm⁻¹ (58% Sn and 39% Nb), and adds 0.20. The polar vibrations' mean frequency, weighted by what each adds and taken over inverse squares, is 194 cm⁻¹.", "The lowest optical vibration's kinetic energy is 58% Sn and 39% Nb, and the highest one's 50% Ir, 38% Nb and 12% Sn."]}, "run_times": {"this_property": ["r²SCAN DFPT Γ-point phonons, permittivity and Born charges with their ground state (3 atoms, 7×7×7 k-mesh, further k-points of its own for the field's response): 31 s on 4 vCPUs (AMD EPYC)."]}}